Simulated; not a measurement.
{"series": "Permittivity and gap: perovskite SrTiO₃ with 1 La for Sr in 8 formula units, made neutral, with its cations in a quasi-random order, stress-free", "what_changes": "what makes it neutral", "about": "These values are gathered from the members' own records, and the series may have further members that aren't given here. A pair of members is compared in the methods that have both. The methods disagree on it if two put it in opposite orders, each by more than any stated margin, and it's otherwise too close to tell if one is within that margin. Signs are counted likewise. A percentage is null where the mean size is within the margin. Agreement between methods doesn't show that they're right.", "quantities": [{"quantity": "1000 over the mean static permittivity", "methods_and_checks": ["DFT in VASP at 0 K, in small ordered cells, from structures that the learned potential PET-MAD proposed. Each functional has its own relaxations. A ferroelectric cell's permittivity is that of one frozen domain. So a dopant or strain that makes it more polar can lower it here, and yet raise it at room temperature, by bringing the Curie point nearer. No such permittivity has a check against measurements. Of the checks against measurements that bear on such cells, r²SCAN+rVV10 passed 2 and missed 3, as the members' records say. It missed the check of changes with doping and alloying. A doped cell is one arrangement in one shape of cell, either of which can decide the sign of a change. Undoped SrTiO₃ is slightly ferroelectric here in r²SCAN+rVV10 and PBEsol, but not in the LDA, so a change that undoes this can raise its permittivity. The real crystal isn't polar even when cold, because of its ions' quantum motion, which is left out here."], "members": [{"member": "1 Al for Ti", "note": "By formal charges, its ions' shifts give a polarisation in µC/cm² of 1.7 in r²SCAN+rVV10, 3.9 in PBEsol and 1.5 in the LDA. Its own record lists a doubt.", "r²SCAN+rVV10": 3.5, "PBEsol": 3.5, "LDA": 5.1}, {"member": "1 Ga for Ti", "note": "By formal charges, its ions' shifts give a polarisation in µC/cm² of 3.3 in r²SCAN+rVV10, 4.9 in PBEsol and 1.3 in the LDA. Its own record lists a doubt.", "r²SCAN+rVV10": 2.9, "PBEsol": 2.6, "LDA": 4.7}, {"member": "1 Sc for Ti", "note": "By formal charges, its ions' shifts give a polarisation in µC/cm² of 13.2 in r²SCAN+rVV10, 16.6 in PBEsol and 11.4 in the LDA. Its own record lists a doubt.", "r²SCAN+rVV10": 7.7, "PBEsol": 9.5, "LDA": 7.0}], "agreement": {"margin": 0.3, "all methods": {"on_each_member's_sign": {"agree": 3, "disagree": 0}, "on_each_pair's_order": {"agree": 3, "disagree": 0}}, "PBEsol against r²SCAN+rVV10": {"on_each_member's_sign": {"agree": 3, "disagree": 0}, "on_each_pair's_order": {"agree": 3, "disagree": 0}, "mean_difference": 0.5, "mean_absolute_difference_as_percent_of_the_mean_size": 14.9, "mean_absolute_difference_in_changes_between_members_as_percent_of_their_mean_size": 43.7}, "LDA against r²SCAN+rVV10": {"on_each_member's_sign": {"agree": 3, "disagree": 0}, "on_each_pair's_order": {"agree": 3, "disagree": 0}, "mean_difference": 0.9, "mean_absolute_difference_as_percent_of_the_mean_size": 29.1, "mean_absolute_difference_in_changes_between_members_as_percent_of_their_mean_size": 52.1}}}, {"quantity": "the permittivity between fields of ±1 MV/cm along the most polarisable axis", "methods_and_checks": ["DFT in VASP at 0 K, in small ordered cells, from structures that the learned potential PET-MAD proposed. Each functional has its own relaxations. Of the checks against measurements that bear on such cells, r²SCAN+rVV10 passed none and missed 1, as the members' records say. A doped cell is one arrangement in one shape of cell, either of which can decide the sign of a change."], "members": [{"member": "1 Al for Ti", "note": "Its own record lists a doubt.", "r²SCAN+rVV10": 138.0, "PBEsol": 154.0, "LDA": 120.0}, {"member": "1 Ga for Ti", "note": "The field switches it in r²SCAN+rVV10 and PBEsol. Its own record lists a doubt.", "r²SCAN+rVV10": 183.0, "PBEsol": 209.0, "LDA": 144.0}, {"member": "1 Sc for Ti", "note": "The field switches it in every functional. Its own record lists a doubt.", "r²SCAN+rVV10": 215.0, "PBEsol": 228.0, "LDA": 189.0}], "agreement": {"margin": 5.7, "all methods": {"on_each_member's_sign": {"agree": 3, "disagree": 0}, "on_each_pair's_order": {"agree": 3, "disagree": 0}}, "PBEsol against r²SCAN+rVV10": {"on_each_member's_sign": {"agree": 3, "disagree": 0}, "on_each_pair's_order": {"agree": 3, "disagree": 0}, "mean_difference": 18.3, "mean_absolute_difference_as_percent_of_the_mean_size": 10.3, "mean_absolute_difference_in_changes_between_members_as_percent_of_their_mean_size": 16.9}, "LDA against r²SCAN+rVV10": {"on_each_member's_sign": {"agree": 3, "disagree": 0}, "on_each_pair's_order": {"agree": 3, "disagree": 0}, "mean_difference": -27.7, "mean_absolute_difference_as_percent_of_the_mean_size": 15.5, "mean_absolute_difference_in_changes_between_members_as_percent_of_their_mean_size": 27.3}}}, {"quantity": "the gap, in eV", "methods_and_checks": ["DFT in VASP at 0 K, in small ordered cells, from structures that the learned potential PET-MAD proposed. Each functional has its own relaxations, but for the hybrids and any G₀W₀, which are on the r²SCAN+rVV10 structures. Of the checks against measurements that bear on such cells, HSE06 passed 1 and missed none, as the members' records say. A doped cell is one arrangement in one shape of cell, either of which can decide the sign of a change."], "members": [{"member": "1 Al for Ti", "note": "Its own record lists a doubt.", "r²SCAN+rVV10": 2.31, "PBEsol": 1.99, "LDA": 1.96, "HSE06": 3.44, "dielectric-dependent hybrid": 3.43}, {"member": "1 Ga for Ti", "note": "Its own record lists a doubt.", "r²SCAN+rVV10": 2.41, "PBEsol": 2.06, "LDA": 2.03, "HSE06": 3.54, "dielectric-dependent hybrid": 3.53}, {"member": "1 Sc for Ti", "note": "Its own record lists a doubt.", "r²SCAN+rVV10": 2.58, "PBEsol": 2.26, "LDA": 2.14, "HSE06": 3.72, "dielectric-dependent hybrid": 3.72}], "agreement": {"margin": 0.02, "all methods": {"on_each_member's_sign": {"agree": 3, "disagree": 0}, "on_each_pair's_order": {"agree": 3, "disagree": 0}}, "PBEsol against r²SCAN+rVV10": {"on_each_member's_sign": {"agree": 3, "disagree": 0}, "on_each_pair's_order": {"agree": 3, "disagree": 0}, "mean_difference": -0.33, "mean_absolute_difference_as_percent_of_the_mean_size": 13.6, "mean_absolute_difference_in_changes_between_members_as_percent_of_their_mean_size": 11.1}, "LDA against r²SCAN+rVV10": {"on_each_member's_sign": {"agree": 3, "disagree": 0}, "on_each_pair's_order": {"agree": 3, "disagree": 0}, "mean_difference": -0.39, "mean_absolute_difference_as_percent_of_the_mean_size": 16.0, "mean_absolute_difference_in_changes_between_members_as_percent_of_their_mean_size": 33.3}, "HSE06 against r²SCAN+rVV10": {"on_each_member's_sign": {"agree": 3, "disagree": 0}, "on_each_pair's_order": {"agree": 3, "disagree": 0}, "mean_difference": 1.13, "mean_absolute_difference_as_percent_of_the_mean_size": 46.6, "mean_absolute_difference_in_changes_between_members_as_percent_of_their_mean_size": 3.7}, "dielectric-dependent hybrid against r²SCAN+rVV10": {"on_each_member's_sign": {"agree": 3, "disagree": 0}, "on_each_pair's_order": {"agree": 3, "disagree": 0}, "mean_difference": 1.13, "mean_absolute_difference_as_percent_of_the_mean_size": 46.3, "mean_absolute_difference_in_changes_between_members_as_percent_of_their_mean_size": 7.4}}}]}